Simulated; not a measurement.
{"formula": "KCrSn2Br8", "space_group": "P-1", "property": "electric field gradients and quadrupole couplings", "method": {"name": "r²SCAN+U+rVV10 (U = 1 eV on Cr)", "program": "dft", "known_error": "In our tests on 74 crystals, none a known magnet or with a U, 83 quadrupole couplings lay typically 10% from the measured ones, but small ones can be far off, and in four salts with nearly degenerate d orbitals Fe's Mössbauer splittings were mostly 1.6 to 3 times too large."}, "notes": ["The gradients are for atoms at rest. Vzz is the tensor's principal value of largest size. A coupling is the size of eQVzz/h, for the isotope's tabulated quadrupole moment Q (Stone, IAEA, INDC(NDS)-0833, 2021). A site's number counts its element's sites in the structure's order.", "Spin–orbit coupling is left out, which can move the gradients at and beside Sn. In our tests it moved some heavy elements' by next to nothing, and Bi's in Bi₂Se₃ by over half.", "The gradients are those of the magnetic state, whose order, uneven filling of the orbitals or slight distortion can give a site a gradient or an asymmetry that the structure's symmetry forbids. Where it makes a site's atoms differ, the largest is given. An NQR line leaves out the hyperfine field of that order, which would split it.", "The remaining notes are on the crystal's structure and ground state.", "In our tests on five chlorides and bromides, the gap in r²SCAN with a U was up to 1.5 eV too narrow.", "r²SCAN+U+rVV10 can choose the wrong magnetic order, or give one to a crystal that really has none."], "caution": "Some of these results are doubtful; see the notes after them.", "structure": {"cell": {"a": 6.917, "b": 6.878, "c": 8.496, "alpha": 89.8, "beta": 109.22, "gamma": 99.6}, "sites": [["K", "1a", 0, 0, 0], ["Cr", "1b", 0, 0, 0.5], ["Sn", "2i", 0.6551, 0.5451, 0.2729], ["Br", "2i", 0.1043, 0.7126, 0.3895], ["Br", "2i", 0.2218, 0.2239, 0.3674], ["Br", "2i", 0.2536, 0.5487, 1.0068], ["Br", "2i", 0.3151, 0.04, 0.7681]], "relaxed_in": "r²SCAN+U+rVV10 (U = 1 eV on Cr)", "starting_structure": "a calculated one from the Alexandria database"}, "values": {"sites": {"K": {"Vzz_1e21_V_per_m2": -1.75, "asymmetry": 0.45, "isotope": "39K", "quadrupole_coupling_size_MHz": 2.55, "highest_NQR_line_MHz": 1.32}, "Cr": {"Vzz_1e21_V_per_m2": 2.51, "asymmetry": 0.11, "isotope": "53Cr", "quadrupole_coupling_size_MHz": 9.09, "highest_NQR_line_MHz": 4.56}, "Sn": {"Vzz_1e21_V_per_m2": -7.29, "asymmetry": 0.27}, "Br1": {"Vzz_1e21_V_per_m2": -18.0, "asymmetry": 0.81, "Vzz_axis": "at 90° to its shortest bond (to Cr)", "isotope": "79Br", "quadrupole_coupling_size_MHz": 134, "highest_NQR_line_MHz": 74.0}, "Br2": {"Vzz_1e21_V_per_m2": 25.6, "asymmetry": 0.61, "Vzz_axis": "towards a neighbouring Cr", "isotope": "79Br", "quadrupole_coupling_size_MHz": 191, "highest_NQR_line_MHz": 101}, "Br3": {"Vzz_1e21_V_per_m2": 16.5, "asymmetry": 0.72, "Vzz_axis": "at 16° to its shortest bond (to Sn)", "isotope": "79Br", "quadrupole_coupling_size_MHz": 123, "highest_NQR_line_MHz": 66.5}, "Br4": {"Vzz_1e21_V_per_m2": -22.6, "asymmetry": 0.27, "Vzz_axis": "at 90° to its shortest bond (to Cr)", "isotope": "79Br", "quadrupole_coupling_size_MHz": 168, "highest_NQR_line_MHz": 85.2}}}, "ground_state": {"method": "r²SCAN+U+rVV10", "program": "dft", "energy_above_hull_meV_per_atom": 48, "magnetic_order": "ferromagnetic", "kind_of_order_is_decided_in_this_method": false}, "notes_on_the_results": {"notes": ["By Löwdin's projections, Br1's p orbital along the axis of Vzz holds 1.90 electrons, and the two across it 1.73 each on average; Br2's p orbital along the axis of Vzz holds 1.68 electrons, and the two across it 1.90 each on average; Br4's p orbital along the axis of Vzz holds 1.94 electrons, and the two across it 1.72 each on average. These counts move charge from anions to cations, so they compare only between sites with like neighbours, and to about 0.03 electron. In our tests such counts followed large changes of a gradient, but not always those of about 10%.", "Where the asymmetry is near 1, Vzz's sign and axis say little.", "The remaining notes are on the crystal's structure and ground state.", "The crystal's relaxation moved far from the starting structure.", "The crystal's strongest bonds, judged by their lengths, formed layers before its relaxation, and now form a three-dimensional network.", "The magnetic order is undecided, since the lowest states are too close to rank with confidence.", "The gap depends on the order: in r²SCAN+U+rVV10 and on the same k-points, another state, with opposed spins and no net moment, has a gap that is 0.11 eV wider."]}, "run_times": {"this_property": ["r²SCAN+U+rVV10 single point with electric field gradients (12 atoms, 120 k-points, spin-polarised): 73 s on 16 vCPUs (Intel Xeon).", "r²SCAN+U+rVV10 single point (12 atoms, 120 k-points, spin-polarised): 58 s on 16 vCPUs (Intel Xeon).", "Together these used 35 vCPU-minutes."]}}